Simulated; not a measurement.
{"property": "XPS core-level shifts at a defect", "host": "SiGe, ordered as zinc blende (the real alloy is random)", "formula": "SiGe", "space_group": "F-43m", "defect": "Os on a site of Si", "symbol": "Os_Si(0)", "charge": 0, "series": ["Core-level shifts of the host's atoms around a guest on a site of Si in SiGe, ordered as zinc blende (the real alloy is random)"], "method": "Every value is calculated by DFT, and not measured, in the plane-wave PAW program VASP 6.6.1. The cell has 216 sites, on a lattice from r²SCAN in our DFT code, with one mean-value k-point, a cutoff of 410 eV, a finer grid for the density than usual and the PAW files Ge_GW, Os_pv and Si_GW. The Ge that gets a hole has Ge_d_GW instead, whose d shell is in the valence, both with the hole and without, but not in the relaxation or the table of atoms. The start is the lowest state of this charge in an earlier search of many sites, shapes and spins, in r²SCAN and HSE06. Its relaxation is in the meta-GGA r²SCAN, as a closed shell. That state's bonds, charges and core levels are used to choose at most three atoms, within 5.5 Å of the defect. On that structure, r²SCAN, the screened hybrid HSE06 and the GGA PBEsol give each one's binding energy as the difference of two total energies (ΔSCF), without and with a whole core hole. Its electron leaves the cell, the valence electrons relax, and the atoms and the other core electrons are held. The hole has no spin, and there is no spin–orbit coupling. Such an energy holds a constant of the PAW file, so only its shift is given, from a reference in the same supercell. Our own code aligns each cell with the perfect one by its far atoms' core levels, and takes out the potential of a charged defect's images, as Kumagai and Oba's point charges (Phys. Rev. B 89, 195205) in the crystal's calculated static permittivity. Bader charges are from critic2, with the smooth valence density summed in the whole density's basins, so they can differ from all-electron ones. The warm-ups start from neutral atoms' density, which in a charged cell draws a harmless warning from VASP's mixer (BRMIX).", "definitions": "A positive shift is to a higher binding energy. It's that between two peaks of one sample, with one Fermi level, in the limit of few defects. A defect that moves the Fermi level also moves all the peaks together, which isn't counted. A charged defect's own potential is counted, with no screening by free carriers or by a nearby defect of the other sign. The initial-state part is from the Kohn–Sham core level in the ground state, and the screening part is the rest, which is negative where the electrons screen the hole better than at the reference. The final state is the one that an SCF with a closed shell reached, and there are no satellites, widths or intensities. Few atoms lie beside a dilute defect, so a shift doesn't show that its peak could be seen. A small v is a vacancy.", "lab_check": "This method missed its lab check, whose mark was a mean miss of 25%. On 36 shifts of a host's atom with one or two known bonds changed, r²SCAN's mean miss was 0.63 eV, or 56% of the measured shifts' mean size (59% in HSE06 and 52% in PBEsol). Of the 34 that were measured at 0.3 eV or more, it gave 33 the right sign and 1 almost no shift, but it gave the smaller shift of Si–H in silicon the wrong sign. All are lines of O, C, Si, Ge or As, so no metal's line was checked, and none was measured at a lone defect in a bulk crystal. They are of the same bond at a surface, at an interface or in a film, where its strain, screening and charge differ. Our shift was too large in 13 of the 14 where our defect was charged (mostly O–H), and too small in 15 of the 22 where it was neutral. On 6 shifts between two forms of a guest, mostly in heavily doped or implanted samples, r²SCAN's mean miss was 2.55 eV (89%), with every sign right. Most of that miss is from two shifts in SiO₂ between forms of opposite charge, which it made about 2.5 times too large.", "known_error": "In our tests in r²SCAN, a cell about twice as large moved 35 shifts at 16 charged defects by a mean 0.02 eV (1.5% of their mean size) and at most 0.08, and 12 shifts at 6 neutral ones by a mean 0.04 eV (6%) and at most 0.15, at a deep defect in silicon. A cutoff of 600 eV with harder PAW files for the light elements moved 20 shifts by a mean 0.01 eV (0.7%). Like atoms' core levels in the perfect cells differ by up to 0.04 eV, and mostly by under 0.01, so a shift of under 0.1 eV means little. Searching 47 defects again, with three times the random moves, found a state that was over 0.1 eV lower at 5 of their 154 stable charges (3%), all in oxides.", "notes": ["In the search for starts, the same atoms had a lower state as another defect, so this one is metastable.", "Os's own line isn't given, as this defect is the reference for Os's other forms in this crystal.", "With one k-point, atoms that should be alike beside a deep defect in silicon can differ in their places and shifts, and the most shifted of them is the one given. This host's narrow gap probably gives it the same error.", "In our tests on a few gas molecules, the frozen core of this PAW file for Si made Si 2p shifts about 10% larger than all-electron ΔSCF's in PySCF with bonds to F or Cl, and about 20% with bonds to O."], "lines": [{"line": "Ge 2p", "atom": "Ge4", "which": "the Ge whose bonds the defect changes most, or one of several such, which is on or near a site of its own, 2.4 Å from the nearest part of the defect", "neighbours_in_r²SCAN": "1 Os at 2.38 Å and 3 Si at 2.41 to 2.42 Å", "Bader_charge_in_r²SCAN_e": -0.1, "against": "the line of Ge in the perfect crystal", "shift_eV": {"r²SCAN": -0.28, "HSE06": -0.26, "PBEsol": -0.27}, "agreement_between_methods": "The three methods agree on the sign. They span 0.02 eV, or 7% of their mean size.", "parts_in_r²SCAN_eV": {"initial_state": -0.24, "screening": -0.04}, "alignment_and_images_included_in_r²SCAN_eV": -0.02, "reference_sites_in_r²SCAN": [{"neighbours": "4 Si at 2.40 Å", "Bader_charge_e": -0.35}]}, {"line": "Si 2p", "atom": "Si15", "which": "of the Si at and around the defect, the one with the largest initial-state shift, which is on or near a site of its own, 3.9 Å from the nearest part of the defect", "neighbours_in_r²SCAN": "4 Ge at 2.40 to 2.42 Å", "Bader_charge_in_r²SCAN_e": 0.33, "against": "the line of Si in the perfect crystal", "shift_eV": {"r²SCAN": -0.1, "HSE06": -0.09, "PBEsol": -0.1}, "agreement_between_methods": "The three methods agree that it's within 0.1 eV of zero. They span 0.01 eV.", "parts_in_r²SCAN_eV": {"initial_state": -0.06, "screening": -0.04}, "alignment_and_images_included_in_r²SCAN_eV": -0.02, "reference_sites_in_r²SCAN": [{"neighbours": "4 Ge at 2.40 Å", "Bader_charge_e": 0.35}]}], "structure_in_r²SCAN": {"shape": "One Os lies on a 4-fold site of Si, with 4 Ge at 2.38 Å.", "largest_force_eV_per_Å": 0.02, "triplet_above_the_closed_shell_at_this_structure_and_k_point_eV": 1.01, "nearest_and_most_shifted_atoms": {"columns": "atom, x, y and z (Å from the defect's middle), Bader charge (e), and initial-state shift (eV; Ge 2p and Si 2p) from its own site in the perfect crystal, or for one of the defect's own atoms from its reference. The initial-state shifts of Ge are rough here, with the d shell frozen, which has moved them by up to 0.6 eV, or more than their size", "rows": ["Os1 0.000 0.000 0.000 -0.45 –", "Ge2 1.386 1.372 -1.370 -0.10 -0.30", "Ge3 -1.372 -1.385 -1.371 -0.10 -0.30", "Ge4 1.376 -1.376 1.377 -0.10 -0.31", "Ge5 -1.371 1.372 1.386 -0.10 -0.30", "Si6 -2.770 0.001 -2.769 +0.33 -0.05", "Si7 0.000 2.770 -2.769 +0.33 -0.05", "Si8 -2.770 2.771 0.000 +0.33 -0.05", "Si9 2.781 -0.017 -2.768 +0.32 -0.04", "Si10 0.017 -2.781 -2.768 +0.32 -0.04", "Si11 -2.769 -2.781 0.018 +0.32 -0.04", "Si12 2.782 2.769 0.018 +0.32 -0.04", "Si13 -2.768 -0.016 2.782 +0.32 -0.04", "Si14 0.017 2.769 2.782 +0.32 -0.04", "Si15 2.780 -2.779 0.001 +0.33 -0.06", "Si16 0.000 -2.779 2.780 +0.33 -0.06", "Si17 2.780 0.001 2.780 +0.33 -0.06"]}, "primitive_cell_Å": ["2.7734 -2.7734 0.0000", "-2.7734 0.0000 -2.7734", "2.7734 2.7734 0.0000"], "supercell_matrix": [[3, 6, 3], [3, 0, 3], [3, 0, -3]], "nearest_image_Å": 16.6}, "run_times": ["r²SCAN relaxation in VASP, with core levels and a triplet's single point (216 atoms): 690 s on 16 vCPUs (AMD EPYC).", "r²SCAN relaxation of the perfect cell in VASP, with core levels (216 atoms): 697 s on 16 vCPUs (AMD EPYC).", "r²SCAN single point in VASP, and its Bader charges in critic2, 2 runs (216 atoms): 859 to 971 s each on 16 vCPUs (AMD EPYC).", "r²SCAN single points without a core hole and with each, in VASP, from a semilocal warm-up, 4 runs (216 atoms): 855 to 1,031 s each on 16 vCPUs (AMD EPYC, Intel Xeon).", "HSE06 single point without a core hole, in VASP, from a semilocal warm-up, 4 runs (216 atoms): 1,178 to 1,866 s each on 16 vCPUs (AMD EPYC, Intel Xeon).", "HSE06 single point with a core hole, in VASP, from a semilocal warm-up, 4 runs (216 atoms): 1,538 to 2,501 s each on 16 vCPUs (AMD EPYC, Intel Xeon).", "PBEsol single points without a core hole and with each, in VASP, from a semilocal warm-up, 4 runs (216 atoms): 280 to 603 s each on 16 vCPUs (AMD EPYC, Intel Xeon).", "PBEsol single point without a core hole, in VASP, from a semilocal warm-up (216 atoms): 227 s on 16 vCPUs (Intel Xeon)."]}